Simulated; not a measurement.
{"material": "P4/nmm BiOCl(001) on Fm-3m HfN(100)", "what": "A dielectric film's permittivity, and the inverse capacitance of its ideal interface, calculated in r²SCAN+rVV10", "check_against_measurements": "The interface capacitance from this method failed its check against measurements, so it is only an ideal, abrupt interface's and shouldn't be taken for a real device's. On six measured capacitors it did worse than guessing, being about 60 m²/F too low for two of amorphous Al₂O₃, for which sapphire stood in, and from 7 too low to 9 too high for the others. The permittivities were far better than guessing, but also missed the bars that were set beforehand: the static one through a few crystals with soft modes, and the electronic one narrowly.", "cell": {"method": "Both lattices are from r²SCAN+rVV10 in VASP, and the electrode is strained to fit the film. This is the pair's smallest fit, whose faces needn't be those that would grow. The learned potential PET-MAD, with D3's dispersion, relaxed 32 placings and chose the endings and how the two lie. r²SCAN+rVV10 in our DFT code then relaxed the stack to 0.01 eV/Å, within any symmetry that it nearly had, and with the electrode's last 3 Å held where that potential left it. The DFT runs have no spin. It wasn't searched for unstable modes, and nothing tests whether the two would react.", "film": {"bulk_lattice_lengths_A": [3.893, 3.893, 7.352], "atoms": 150, "thickness_between_outer_atoms_A": 34.9, "plane_at_the_interface_before_relaxing": "5 Cl"}, "electrode": {"bulk_lattice_lengths_A": [4.514, 4.514, 4.514], "atoms": 80, "thickness_between_outer_atoms_A": 9.4, "plane_at_the_interface_before_relaxing": "8 Hf and 8 N", "strain_in_the_plane": "−3.6% and −3.6%"}, "shortest_distance_across": "2.75 Å, from the electrode's Hf to the film's Cl"}, "with_frozen_ions": {"method": "r²SCAN+rVV10, with electrons and then holes drawn in by a charged sheet over the film. The ions are frozen.", "program": "our DFT code", "no_value": "The gate changed the filling of the film's own levels by more than our limit, which is 2% of the added carriers, with both electrons and holes. That says nothing of a real stack's leakage, since this functional's gaps are too narrow and the levels may belong to the film's cut faces."}, "bulk_crystal": {"method": "The dielectric response of the film's bulk crystal in r²SCAN+rVV10, along the film's normal, at 0 K and in a fixed cell", "program": "our DFT code", "known_error": "Against measurements, the electronic value was 5% too high on average (41 crystals). The static one was a median of 5% off (43), but up to 60% too high where a mode is soft, and over three times too high in rutile.", "pressure_at_this_lattice_GPa": -0.1, "static_permittivity": 11.8, "electronic_permittivity": 4.77}, "structure": {"about": "As relaxed above. The first 150 atoms are the film's.", "cell_in_the_plane_A": [[3.893, 7.786], [-7.786, 3.893]], "symbols": "Cl Bi O O Bi Cl Cl Bi O O Bi Cl Cl Bi O O Bi Cl Cl Bi O O Bi Cl Cl Bi O O Bi Cl Cl Bi O O Bi Cl Cl Bi O O Bi Cl Cl Bi O O Bi Cl Cl Bi O O Bi Cl Cl Bi O O Bi Cl Cl Bi O O Bi Cl Cl Bi O O Bi Cl Cl Bi O O Bi Cl Cl Bi O O Bi Cl Cl Bi O O Bi Cl Cl Bi O O Bi Cl Cl Bi O O Bi Cl Cl Bi O O Bi Cl Cl Bi O O Bi Cl Cl Bi O O Bi Cl Cl Bi O O Bi Cl Cl Bi O O Bi Cl Cl Bi O O Bi Cl Cl Bi O O Bi Cl Cl Bi O O Bi Cl Hf N Hf N Hf N Hf N Hf N Hf N Hf N Hf N Hf N Hf N Hf N Hf N Hf N Hf N Hf N Hf N Hf N Hf N Hf N Hf N Hf N Hf N Hf N Hf N Hf N Hf N Hf N Hf N Hf N Hf N Hf N Hf N Hf N Hf N Hf N Hf N Hf N Hf N Hf N Hf N", "positions_A": "-1.90 3.94 52.83; -3.85 5.88 51.46; -3.85 3.94 50.21; -1.90 5.88 50.21; -1.90 3.94 48.96; -3.85 5.88 47.62; -1.90 3.94 45.42; -3.85 5.88 44.10; -3.85 3.93 42.85; -1.90 5.88 42.85; -1.90 3.93 41.60; -3.85 5.88 40.26; -1.91 3.93 38.06; -3.86 5.88 36.74; -3.86 3.93 35.48; -1.91 5.87 35.48; -1.91 3.93 34.24; -3.86 5.87 32.89; -1.92 3.92 30.69; -3.87 5.87 29.39; -3.87 3.92 28.12; -1.92 5.87 28.12; -1.92 3.92 26.89; -3.87 5.86 25.50; -1.93 3.91 23.30; -3.89 5.85 22.03; -3.88 3.88 20.75; -1.96 5.85 20.74; -1.94 3.91 19.55; -3.96 5.61 17.94; -1.90 7.83 52.83; -3.85 9.78 51.46; -3.85 7.83 50.21; -1.90 9.78 50.21; -1.90 7.83 48.96; -3.85 9.78 47.62; -1.90 7.83 45.42; -3.85 9.77 44.10; -3.85 7.83 42.85; -1.90 9.77 42.85; -1.90 7.83 41.60; -3.85 9.77 40.26; -1.91 7.82 38.06; -3.86 9.77 36.74; -3.86 7.82 35.48; -1.91 9.77 35.48; -1.91 7.82 34.24; -3.86 9.77 32.89; -1.92 7.81 30.69; -3.87 9.76 29.39; -3.87 7.81 28.12; -1.92 9.76 28.12; -1.92 7.81 26.89; -3.87 9.76 25.50; -1.95 7.80 23.30; -3.88 9.75 22.05; -3.89 7.79 20.74; -1.92 9.74 20.75; -1.95 7.80 19.57; -3.84 9.79 18.12; -5.79 3.94 52.83; 0.05 1.99 51.46; 0.05 0.04 50.21; -5.79 5.88 50.21; -5.79 3.94 48.96; 0.05 1.99 47.62; -5.79 3.94 45.42; 0.04 1.99 44.10; 0.04 0.04 42.85; -5.80 5.88 42.85; -5.80 3.93 41.60; 0.04 1.99 40.26; -5.80 3.93 38.06; 0.04 1.98 36.74; 0.04 0.04 35.48; -5.80 5.87 35.48; -5.80 3.93 34.24; 0.03 1.98 32.89; -5.81 3.92 30.69; 0.03 1.97 29.39; 0.03 0.03 28.12; -5.81 5.87 28.12; -5.81 3.92 26.89; 0.03 1.97 25.50; -5.83 3.90 23.30; 0.01 1.97 22.03; 0.02 0.03 20.75; -5.83 5.86 20.72; -5.83 3.89 19.57; 0.03 2.17 17.95; 1.99 3.94 52.83; 0.05 5.88 51.46; 0.05 3.94 50.21; 1.99 5.88 50.21; 1.99 3.94 48.96; 0.05 5.88 47.62; 1.99 3.94 45.42; 0.04 5.88 44.10; 0.04 3.93 42.85; 1.99 5.88 42.85; 1.99 3.93 41.60; 0.04 5.88 40.26; 1.98 3.93 38.06; 0.04 5.88 36.74; 0.04 3.93 35.48; 1.98 5.87 35.48; 1.98 3.93 34.24; 0.03 5.87 32.89; 1.97 3.92 30.69; 0.03 5.87 29.39; 0.03 3.92 28.12; 1.97 5.87 28.12; 1.97 3.92 26.89; 0.02 5.87 25.50; 1.96 3.93 23.30; 0.00 5.86 22.03; 0.01 3.93 20.74; 1.95 5.86 20.74; 1.96 3.93 19.56; -0.23 5.88 17.94; 1.99 7.83 52.83; 0.05 9.78 51.46; 0.05 7.83 50.21; -1.90 1.99 50.21; 1.99 7.83 48.96; 0.05 9.78 47.62; 1.99 7.83 45.42; 0.04 9.77 44.10; 0.04 7.83 42.85; -1.90 1.99 42.85; 1.99 7.83 41.60; 0.04 9.77 40.26; 1.98 7.82 38.06; 0.04 9.77 36.74; 0.04 7.82 35.48; -1.91 1.98 35.48; 1.98 7.82 34.24; 0.03 9.77 32.89; 1.97 7.81 30.69; 0.03 9.76 29.39; 0.03 7.81 28.12; -1.92 1.97 28.12; 1.97 7.81 26.89; 0.02 9.75 25.50; 1.97 7.79 23.30; -3.87 1.96 22.03; 0.01 7.80 20.72; -1.91 1.96 20.74; 1.98 7.80 19.57; -3.68 1.89 17.95; -3.98 4.80 6.24; -2.03 3.83 6.00; -2.03 3.82 8.42; -3.98 4.80 8.42; -3.98 4.80 10.69; -2.03 3.82 10.73; -2.03 3.82 13.03; -3.98 4.80 13.00; -3.97 4.83 15.27; -2.03 3.83 15.39; -2.03 8.69 6.24; -0.08 7.72 6.00; -0.09 7.72 8.42; -2.03 8.69 8.42; -2.03 8.69 10.68; -0.09 7.72 10.70; -0.08 7.72 12.98; -2.03 8.69 12.97; -2.04 8.70 15.16; -0.08 7.72 15.28; -3.00 1.88 6.24; -1.05 0.91 6.00; -1.06 0.90 8.42; -3.00 1.88 8.42; -3.00 1.88 10.69; -1.06 0.91 10.71; -1.07 0.92 12.99; -3.01 1.88 13.00; -3.03 1.88 15.28; -1.08 0.89 15.31; -0.08 2.85 6.24; -5.92 5.77 6.00; -5.93 5.77 8.42; -0.08 2.85 8.42; -0.09 2.85 10.69; -5.92 5.77 10.71; -5.92 5.77 12.98; -0.08 2.85 13.00; -0.08 2.83 15.28; -5.92 5.77 15.28; -1.06 5.77 6.24; 0.89 4.80 6.00; 0.89 4.80 8.42; -1.06 5.77 8.42; -1.06 5.77 10.69; 0.89 4.80 10.71; 0.87 4.79 12.98; -1.06 5.77 13.00; -1.03 5.77 15.27; 0.91 4.78 15.29; 1.86 6.75 6.24; -3.97 9.67 6.00; -3.98 9.66 8.42; 1.86 6.74 8.42; 1.86 6.75 10.68; -3.98 9.66 10.68; -3.98 9.67 12.94; 1.86 6.74 12.97; 1.86 6.73 15.16; -3.98 9.66 15.20; -6.89 3.83 6.24; -4.95 2.85 6.00; -4.95 2.85 8.42; -6.90 3.82 8.42; -6.90 3.83 10.68; -4.95 2.85 10.71; -4.93 2.86 12.99; -6.90 3.82 12.97; -6.91 3.82 15.17; -4.97 2.87 15.30; -4.95 7.72 6.24; -3.00 6.75 6.00; -3.01 6.74 8.42; -4.95 7.72 8.42; -4.95 7.72 10.68; -3.00 6.74 10.70; -2.99 6.73 12.98; -4.95 7.72 12.97; -4.94 7.72 15.16; -2.98 6.76 15.28"}, "run_times": ["structure search with the learned potential PET-MAD and D3 (230 atoms): 523 s on 16 vCPUs (AMD EPYC).", "r²SCAN+rVV10 relaxation of the stack in our DFT code (230 atoms): 966 s on 32 vCPUs (AMD EPYC).", "r²SCAN+rVV10 gating of the stack with frozen ions in our DFT code, 2 runs (230 atoms): 1,234 to 1,307 s each on 60 vCPUs (Intel Xeon).", "r²SCAN+rVV10 dielectric response of the bulk crystal in our DFT code (6 atoms): 39 s on 16 vCPUs (AMD EPYC)."]}